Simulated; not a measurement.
{"title": "On fluorinated β-Ga₂O₃(010), with 11.6 F per nm², one Ga atom takes 1 Br in exchange for the surface's halide", "sort": "ligand exchange", "process": "A model of a step in thermal atomic layer etching. Materials and reagents are varied systematically, so this pair needn't be a known or workable etch.", "surface": "fluorinated β-Ga₂O₃(010), with 11.6 F per nm². The reacting atom is one of the top Ga atoms, chosen for its bonds to F. It starts with 3 F and 2 O as neighbours, of which no F is terminal.", "notation": "Each energy is that of its equation's right side less the left, so it's negative where energy is released. What isn't in square brackets is a gas.", "series": [{"series": "On fluorides and fluorinated surfaces, a metal atom takes 1 Br in exchange for the surface's halide", "what_changes": "the surface", "here": "fluorinated β-Ga₂O₃(010), with 11.6 F per nm²"}, {"series": "On fluorinated β-Ga₂O₃(010), with 11.6 F per nm², one Ga atom takes 1 of an anionic ligand in exchange for the surface's halide", "what_changes": "the ligand", "here": "Br"}, {"series": "On fluorinated β-Ga₂O₃(010), with 11.6 F per nm², one Ga atom takes one Br after another", "what_changes": "their number", "here": 1}], "method": {"slab": "The slab was cut from the bulk crystal, with 6 planes, of which the lowest 2 are held. Some of the top layer's O were each exchanged for two F, at places that were sought with the learned potential PET-MAD and ranked in r²SCAN+rVV10. Its back has the same ending, which is held too. For this record DFT relaxed all but the 48 held atoms of the slab's 136 (Ga₄₈O₅₆F₃₂), in a periodic cell of 11.59 by 12.21 Å at 104° (1.37 nm²) that is 30 Å high.", "dft": "Plane-wave PAW DFT in our DFT code, with a cutoff of 570 eV (around which the plane waves fade out), the Γ point alone, Gaussian smearing of 0.02 eV and a dipole correction. Each gas is one molecule in a box, at the same cutoff. Structures were converged on r²SCAN+rVV10's own forces, to 0.03 eV/Å unless a doubt says otherwise, by our optimiser, in which a learned potential only chooses the next point. Each energy is then a single point with a search for lower electronic states, magnetic ones included. The values in HSE06-D3(BJ), rev-vdW-DF2, RPBE and ωB97M-V are such single points on r²SCAN+rVV10's structures, and not those methods' own minima or saddles. RPBE has no dispersion term, so can put a state that dispersion binds, as it does a large adsorbed molecule, far too high.", "search": "Each changed surface was searched with the potential PET-MAD-S 1.6, learned from r²SCAN without spin, with D3(BJ) added, in 144 to 624 relaxations from random starts, short hot dynamics, ligands placed anew and hops of anions. Only forms in which every ligand is whole and bonded to the reacting atom, and no other metal atom has moved by over 1.6 Å, were counted. Those counts include a deeper search, from new starts and with more moves of anions, for the surface without its Ga atom and 3 F. The vacancy was also searched without the limit on moves. Molecules' shapes and spins were searched with the learned potential OrbMol-v2. DFT relaxed the lowest one or few of each, and its own lowest is given. A lower form may exist."}, "known_errors": ["This sort missed our check against the temperatures at which chlorosilanes and TiCl₄ begin to etch fluoride powders, which tests only an order. Over 17 cases, the energy of an atom's whole removal from one flat face in r²SCAN+rVV10 put 28 of 38 like pairs (74%) in the measured order, where the mark was 75% and chance gives 50%. Those cases rest on seven slabs, and no other ligand or sort of surface was tested.", "A search with twice the effort and another seed led DFT to a form of one of the changed surfaces over 0.1 eV lower in 11 of 46 repeated cases (by up to 1.33 eV). Those repeats were made without any deeper search. On halides, slabs with 1.5 to 2.1 times the atoms changed 12 cases' energies by 0.076 eV on average (2.1% of their mean size), and by at most 0.22. VASP, on the same structures and where it found the same total moments, changed 26 cases' energies by 0.035 eV on average (1.3% of their mean size), and by at most 0.18. A finer k-mesh changed 24 cases' energies by 0.007 eV on average (0.2% of their mean size), and by at most 0.08.", "With two or more ligands on the atom, one search alone can miss a far lower form. ", "Molecules and crystals passed our check of the changes between like cases, against measured or tabulated enthalpies, which include the vibrations that these energies lack. r²SCAN+rVV10's mean errors, with their shares of the enthalpies' mean size, were 0.17 eV (5%) for 19 sublimations of halides, 0.10 eV (9%) for 13 gaseous dimers and adducts, 0.31 eV (33%) for 9 gas reactions that each exchange two to four F for Cl (half of it from InF₃ alone) and 0.33 eV (35%) for 4 reactions that form gaseous acetylacetonates. In the first two groups its values mostly lie above the enthalpies. On r²SCAN+rVV10's structures the four shares were 4, 8, 50 and 52% in HSE06-D3(BJ); 11, 10, 39 and 46% in rev-vdW-DF2; 43, 42, 41 and 53% in RPBE; 4, 5, 35 and 24% in ωB97M-V.", "Energies are electronic ones, extrapolated to no smearing, with no zero-point, thermal or entropy terms and no spin–orbit coupling. They hold for this slab and coverage, and the slab's size wasn't varied for this case.", "These are differences between minima. No barrier was calculated, nor any decomposition of the ligands, and each gas is the one written molecule, though some would condense or form larger ones."], "values": [{"quantity": "energy to take up the last ligand from its acid", "definition": "[the starting surface] + HBr → [the surface with 1 Br on its Ga atom and 1 F fewer] + HF", "eV": {"r²SCAN+rVV10": -0.59, "HSE06-D3(BJ)": -0.79, "rev-vdW-DF2": -0.59, "RPBE": -0.39, "ωB97M-V": -0.58}, "agreement": "The 4 methods with dispersion agree on the sign, and span 0.21 eV, or 36% of r²SCAN+rVV10's value. RPBE, without dispersion, has the same sign as r²SCAN+rVV10."}, {"quantity": "energy for the atom to leave with its ligands", "definition": "[the surface with 1 Br on its Ga atom and 1 F fewer] → [the surface without its Ga atom and 3 F] + GaF₂Br", "eV": {"r²SCAN+rVV10": 4.99, "HSE06-D3(BJ)": 4.51, "rev-vdW-DF2": 4.02, "RPBE": 2.05, "ωB97M-V": 4.91}, "agreement": "The 4 methods with dispersion agree on the sign, and span 0.97 eV, or 19% of r²SCAN+rVV10's value. RPBE, without dispersion, has the same sign as r²SCAN+rVV10."}, {"quantity": "energy for the atom to leave as its plain halide", "definition": "[the starting surface] → [the surface without its Ga atom and 3 F] + GaF₃", "eV": {"r²SCAN+rVV10": 4.97, "HSE06-D3(BJ)": 4.35, "rev-vdW-DF2": 3.98, "RPBE": 2.21, "ωB97M-V": 4.9}, "agreement": "The 4 methods with dispersion agree on the sign, and span 0.99 eV, or 20% of r²SCAN+rVV10's value. RPBE, without dispersion, has the same sign as r²SCAN+rVV10."}, {"quantity": "energy of the whole removal from this site", "definition": "[the starting surface] + HBr → [the surface without its Ga atom and 3 F] + GaF₂Br + HF", "eV": {"r²SCAN+rVV10": 4.4, "HSE06-D3(BJ)": 3.72, "rev-vdW-DF2": 3.43, "RPBE": 1.66, "ωB97M-V": 4.33}, "agreement": "The 4 methods with dispersion agree on the sign, and span 0.97 eV, or 22% of r²SCAN+rVV10's value. RPBE, without dispersion, has the same sign as r²SCAN+rVV10."}, {"quantity": "energy of the vacancy's healing", "definition": "[the surface without its Ga atom and 3 F] → [the surface without its Ga atom and 3 F, with its other metal atoms free to change sites]", "eV": {"r²SCAN+rVV10": -1.22, "HSE06-D3(BJ)": -1.05, "rev-vdW-DF2": -0.94, "RPBE": -0.64, "ωB97M-V": -1.12}, "agreement": "The 4 methods with dispersion agree on the sign, and span 0.28 eV, or 23% of r²SCAN+rVV10's value. RPBE, without dispersion, has the same sign as r²SCAN+rVV10."}, {"quantity": "dimerisation energy of the product", "definition": "2 GaF₂Br → (GaF₂Br)₂", "eV": {"r²SCAN+rVV10": -1.82, "HSE06-D3(BJ)": -1.63, "rev-vdW-DF2": -1.46, "RPBE": -1.08, "ωB97M-V": -1.72}, "agreement": "The 4 methods with dispersion agree on the sign, and span 0.36 eV, or 20% of r²SCAN+rVV10's value. RPBE, without dispersion, has the same sign as r²SCAN+rVV10."}, {"quantity": "energy to take up the last ligand from another reagent", "definition": "[the starting surface] + SiBr₄ → [the surface with 1 Br on its Ga atom and 1 F fewer] + SiFBr₃", "eV": {"r²SCAN+rVV10": -1.14, "HSE06-D3(BJ)": -1.19, "rev-vdW-DF2": -1.07, "RPBE": -0.85, "ωB97M-V": -1.12}, "agreement": "The 4 methods with dispersion agree on the sign, and span 0.12 eV, or 11% of r²SCAN+rVV10's value. RPBE, without dispersion, has the same sign as r²SCAN+rVV10."}, {"quantity": "energy of the whole removal from this site by that reagent", "definition": "[the starting surface] + SiBr₄ → [the surface without its Ga atom and 3 F] + GaF₂Br + SiFBr₃", "eV": {"r²SCAN+rVV10": 3.85, "HSE06-D3(BJ)": 3.31, "rev-vdW-DF2": 2.95, "RPBE": 1.2, "ωB97M-V": 3.79}, "agreement": "The 4 methods with dispersion agree on the sign, and span 0.90 eV, or 23% of r²SCAN+rVV10's value. RPBE, without dispersion, has the same sign as r²SCAN+rVV10."}], "notes": ["The energies of leaving and removal are to the vacancy at the atom's own site. Adding the energy of healing gives them once its neighbours have moved."], "states": {"about": "All of these are r²SCAN+rVV10's, unless a key names another method. An atom's number is its place in the cell, and a bonded neighbour is any atom within about 1.3 times the sum of the covalent radii. A slab's gap and edges are those of the whole thin slab at its k-points, surface states and underside included, so they aren't the material's own. Where a molecule has no bound empty level, its LUMO is a state of its box. The dipole is the whole cell's, and is positive where its positive end is on top. Numbers differ from state to state. Positions are those of the reacting atom, its ligands and their bonded neighbours, or of the atoms around a vacancy, with the vacuum along +z.", "each": [{"state": "the starting surface", "formula": "Ga₄₈O₅₆F₃₂", "bonded_neighbours_Å": {"Ga125": "O102 1.85, O116 1.87, F109 1.93, F131 1.94, F129 1.98"}, "bonds_that_tie_it_to_the_surface_Å": {"Ga125": [1.85, 1.87, 1.93, 1.94, 1.98]}, "bader_charges_e": {"Ga125": 2.11}, "gap_eV": {"r²SCAN+rVV10": 3.34, "HSE06-D3(BJ)": 4.58}, "band_edges_from_the_vacuum_eV": {"r²SCAN+rVV10": {"highest_filled": -8.92, "lowest_empty": -5.59}, "HSE06-D3(BJ)": {"highest_filled": -9.83, "lowest_empty": -5.24}}, "dipole_e_Å": 0.0, "positions_Å": "O102 4.33 -0.01 13.62; F109 5.69 2.14 14.81; O116 2.88 2.11 14.84; Ga125 4.26 0.91 15.23; F129 5.79 0.00 16.08; F131 2.89 0.00 16.27"}, {"state": "the surface with 1 Br on its Ga atom and 1 F fewer", "formula": "Ga₄₈O₅₆BrF₃₁", "other_starts_relaxed_by_dft_lie_higher_by_eV": [0.17], "bonded_neighbours_Å": {"Ga125": "O116 1.84, O102 1.86, F109 1.97, F131 1.98, Br136 2.48"}, "bonds_that_tie_it_to_the_surface_Å": {"Ga125": [1.84, 1.86, 1.97, 1.98]}, "ligands'_bonds_to_metal_atoms_Å": ["Br: Br136–Ga125 2.48, Br136–Ga126 2.48"], "rise_from_its_starting_place_Å": 0.04, "bader_charges_e": {"Ga125": 1.96, "Br136": -0.41}, "gap_eV": {"r²SCAN+rVV10": 3.38, "HSE06-D3(BJ)": 4.62}, "band_edges_from_the_vacuum_eV": {"r²SCAN+rVV10": {"highest_filled": -8.81, "lowest_empty": -5.43}, "HSE06-D3(BJ)": {"highest_filled": -9.71, "lowest_empty": -5.09}}, "dipole_e_Å": 0.08, "positions_Å": "O102 4.31 0.02 13.67; F109 5.67 2.11 14.78; O116 2.82 2.14 14.86; Ga125 4.16 0.95 15.27; Ga126 7.43 -0.94 15.27; F131 2.72 0.03 16.29; Br136 5.79 0.00 16.88"}, {"state": "HBr", "formula": "HBr", "bonded_neighbours_Å": {"H1": "Br2 1.42"}, "bader_charges_e": {"H1": 0.13, "Br2": -0.13}}, {"state": "HF", "formula": "HF", "bonded_neighbours_Å": {"H1": "F2 0.92"}, "bader_charges_e": {"H1": 0.72, "F2": -0.72}}, {"state": "the surface without its Ga atom and 3 F", "formula": "Ga₄₇O₅₆F₂₉", "other_starts_relaxed_by_dft_lie_higher_by_eV": [0.31], "bonded_neighbours_Å": {"Ga125": "F129 1.74, O103 1.90, O102 1.94, O115 1.96, O113 2.07", "O115": "Ga117 1.78, Ga99 1.89, Ga125 1.96", "O102": "Ga81 1.84, Ga98 1.87, Ga125 1.94", "Ga117": "F131 1.72, F110 1.94, O115 1.78, O90 1.88", "F129": "Ga125 1.74", "F127": "Ga124 1.72", "Ga97": "O112 1.91, O101 1.92, O85 1.93, O105 2.07, O73 2.13, F110 1.94", "Ga124": "F127 1.72, F109 1.87, O114 1.83, O101 1.87"}, "gap_eV": {"r²SCAN+rVV10": 3.19, "HSE06-D3(BJ)": 4.46}, "dipole_e_Å": -0.48, "positions_Å": "Ga97 4.27 13.74 13.60; O102 1.35 11.76 13.66; O115 -0.17 13.72 14.86; Ga117 1.11 14.94 15.05; Ga124 4.48 10.82 15.21; Ga125 -0.06 11.77 14.98; F127 4.19 11.77 16.62; F129 -0.16 11.69 16.72"}, {"state": "GaF₂Br", "formula": "GaBrF₂", "bonded_neighbours_Å": {"Ga1": "F3 1.72, F2 1.72, Br4 2.22"}, "bader_charges_e": {"Ga1": 1.83, "F2": -0.7, "F3": -0.7, "Br4": -0.43}, "homo_lumo_gap_eV": {"r²SCAN+rVV10": 5.43, "HSE06-D3(BJ)": 6.3}, "positions_Å": "Ga1 8.11 7.86 7.89; F2 8.45 9.54 7.93; F3 7.10 7.34 6.59; Br4 8.90 6.45 9.41"}, {"state": "GaF₃", "formula": "GaF₃", "bonded_neighbours_Å": {"Ga1": "F4 1.72, F2 1.72, F3 1.72"}, "bader_charges_e": {"Ga1": 2.07, "F4": -0.69}}, {"state": "the surface without its Ga atom and 3 F, with its other metal atoms free to change sites", "formula": "Ga₄₇O₅₆F₂₉", "other_starts_relaxed_by_dft_lie_higher_by_eV": [0.27, 0.5], "bonded_neighbours_Å": {"Ga124": "O112 1.88, O114 1.89, O102 1.91, O103 1.95, F127 1.94", "O114": "Ga116 1.81, Ga124 1.89, Ga99 1.94", "O102": "Ga81 1.82, Ga98 1.89, Ga124 1.91", "Ga116": "F130 1.72, F126 1.92, O114 1.81, O90 1.85", "F127": "Ga125 1.87, Ga124 1.94", "Ga97": "O85 1.89, O111 1.89, O101 1.93, O105 2.02, O73 2.20, F126 1.94", "Ga98": "O86 1.87, O112 1.88, O102 1.89, O107 1.96, O74 1.98", "Ga125": "F128 1.86, F127 1.87, F110 1.90, F109 1.90, O103 2.02, O104 2.03"}, "gap_eV": {"r²SCAN+rVV10": 3.37, "HSE06-D3(BJ)": 4.61}, "dipole_e_Å": -0.31}, {"state": "(GaF₂Br)₂", "formula": "Ga₂Br₂F₄", "bonded_neighbours_Å": {"Ga1": "F2 1.72, F7 1.90, F3 1.90, Br4 2.22", "Ga5": "F6 1.72, F3 1.90, F7 1.90, Br8 2.22"}, "bader_charges_e": {"Ga1": 1.88, "Ga5": 1.88, "F7": -0.74, "Br8": -0.44}}, {"state": "SiBr₄", "formula": "SiBr₄", "bonded_neighbours_Å": {"Si1": "Br4 2.19, Br3 2.19, Br5 2.19, Br2 2.19"}, "bader_charges_e": {"Si1": 2.72, "Br5": -0.68}}, {"state": "SiFBr₃", "formula": "SiBr₃F", "bonded_neighbours_Å": {"Si1": "F2 1.58, Br3 2.18, Br4 2.18, Br5 2.18"}, "bader_charges_e": {"Si1": 2.94, "F2": -0.86, "Br5": -0.69}}]}, "run_times": ["r²SCAN+rVV10 relaxation in our DFT code, with the learned potential PET-MAD choosing the steps, 9 runs (132 to 136 atoms): 33 to 250 s each on 16 vCPUs (AMD EPYC, Intel Xeon).", "r²SCAN+rVV10 single point in our DFT code, with a search for lower electronic states, 9 runs (132 to 136 atoms): 56 to 85 s each on 16 vCPUs (AMD EPYC).", "search for low forms with the learned potential PET-MAD and D3(BJ), 3 runs (132 to 136 atoms): 1,212 to 3,575 s each on 16 vCPUs (AMD EPYC, Intel Xeon).", "search for low forms with the learned potential PET-MAD and D3(BJ), 3 runs (132 to 136 atoms): 1,759 to 1,982 s each on 32 vCPUs (AMD EPYC, Intel Xeon).", "rev-vdW-DF2 single point in our DFT code, with a search for lower electronic states, 4 runs (132 to 136 atoms): 44 to 59 s each on 16 vCPUs (AMD EPYC).", "RPBE single point in our DFT code, with a search for lower electronic states, 4 runs (132 to 136 atoms): 32 to 42 s each on 16 vCPUs (AMD EPYC).", "HSE06-D3(BJ) single point in our DFT code, with a search for lower electronic states, 4 runs (132 to 136 atoms): 14 to 20 s each on one H200.", "ωB97M-V single point in our DFT code, with a search for lower electronic states, 4 runs (132 to 136 atoms): 28 to 46 s each on one H200.", "search for a molecule's low forms with the learned potential OrbMol-v2, 7 runs (2 to 7 atoms): 9 to 22 s each on 8 vCPUs (AMD EPYC, Intel Xeon).", "r²SCAN+rVV10 relaxation of a molecule in our DFT code, with the learned potential OrbMol-v2 choosing the steps, 7 runs (2 to 8 atoms): 12 to 36 s each on 16 vCPUs (AMD EPYC, Intel Xeon).", "r²SCAN+rVV10 single point of a molecule in our DFT code, with a search for lower electronic states, 6 runs (2 to 5 atoms): 29 to 58 s each on 8 vCPUs (AMD EPYC, AMD EPYC 9755).", "rev-vdW-DF2 single point of a molecule in our DFT code, with a search for lower electronic states, 6 runs (2 to 5 atoms): 18 to 43 s each on 8 vCPUs (AMD EPYC, AMD EPYC 9755).", "RPBE single point of a molecule in our DFT code, with a search for lower electronic states, 6 runs (2 to 5 atoms): 9 to 18 s each on 8 vCPUs (AMD EPYC, AMD EPYC 9755).", "HSE06-D3(BJ) single point of a molecule in our DFT code, with a search for lower electronic states, 3 runs (2 to 4 atoms): 19 to 23 s each on 8 vCPUs (AMD EPYC).", "ωB97M-V single point of a molecule in our DFT code, with a search for lower electronic states, 3 runs (2 to 4 atoms): 59 to 66 s each on 8 vCPUs (AMD EPYC).", "HSE06-D3(BJ) single point of a molecule in our DFT code, with a search for lower electronic states, 2 runs (4 to 8 atoms): 41 to 76 s each on 16 vCPUs (AMD EPYC 9755).", "ωB97M-V single point of a molecule in our DFT code, with a search for lower electronic states, 2 runs (4 to 8 atoms): 110 to 151 s each on 16 vCPUs (AMD EPYC 9755).", "r²SCAN+rVV10 single point of a molecule in our DFT code, with a search for lower electronic states (8 atoms): 45 s on 16 vCPUs (Intel Xeon).", "rev-vdW-DF2 single point of a molecule in our DFT code, with a search for lower electronic states (8 atoms): 29 s on 16 vCPUs (Intel Xeon).", "RPBE single point of a molecule in our DFT code, with a search for lower electronic states (8 atoms): 16 s on 16 vCPUs (Intel Xeon).", "HSE06-D3(BJ) single point of a molecule in our DFT code, with a search for lower electronic states, 2 runs (5 atoms): 11 s each on one H200.", "ωB97M-V single point of a molecule in our DFT code, with a search for lower electronic states (5 atoms): 17 s on one H100.", "ωB97M-V single point of a molecule in our DFT code, with a search for lower electronic states (5 atoms): 17 s on one H200."]}